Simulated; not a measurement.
{"formula": "Er", "space_group": "P6_3/mmc", "property": "the elastic constants, and the bulk, shear and Young's moduli", "method": {"name": "small strains, starting from the crystal as relaxed in OFR2", "program": "VASP 6.6.1", "run_in": "OFR2", "as_run": ["VASP strained the relaxed crystal, in OFR2."], "in_general": "The cell is strained slightly along each independent direction, its atoms are relaxed, and the elastic constants are read from the stresses, in the ground state's own method and magnetic order. The moduli are Hill's means for a dense polycrystal at 0 K. They say how a perfect crystal gives at first, and nothing of when it yields or breaks. Our DFT code, VASP or ABINIT gives the forces and stresses, and our own scripts fit the constants to them. Outside our DFT code they also relax the atoms, and they correct VASP's stress for its cutoff.", "caveats": ["Our PAW files hold the 4f electrons of Er in the core, as those of a trivalent ion, so its 4f moments and levels are left out unless a method treats that shell by name."]}, "notes": ["VASP strained the relaxed crystal, in OFR2."], "structure": {"cell": {"a": 3.549, "c": 5.499}, "sites": [["Er", "2c", "1/3", "2/3", 0.25]], "relaxed_in": "OFR2", "starting_structure": "a measured one from the Crystallography Open Database"}, "values": {"bulk_modulus_in_GPa": 47, "shear_modulus_in_GPa": 32, "Young's_modulus_in_GPa": 78}, "notes_on_the_results": {"notes": ["Elastic constants in GPa (atoms relaxed under strains of about 2%, x along a and y in the plane of a and b): C₁₁ = 90.9, C₁₂ = 28.1, C₁₃ = 22.4, C₃₃ = 92.9, C₄₄ = 30.4.", "A polycrystal, by Hill's mean: bulk modulus 46.7 GPa, shear modulus 31.8 GPa, Young's modulus 77.8 GPa, Poisson's ratio 0.22."]}, "run_times": {"this_calculation": ["The learned potential PET-OMat, finite-difference Hessian to precondition DFT's relaxation, 4 runs (2 atoms): 1 to 7 s each on 4 vCPUs (Intel Xeon), summing to 16 s.", "VASP, OFR2 relaxation in a fixed cell for the elastic constants, 2 runs (2 atoms, 7,935 k-points, 1 step): 65 to 73 s each on 16 vCPUs.", "VASP, OFR2 relaxation in a fixed cell for the elastic constants, 2 runs (2 atoms, 7,935 k-points, 3 steps): 6.1 to 6.4 min each on 32 vCPUs (AMD EPYC).", "Together these used 7.3 vCPU-hours."]}}